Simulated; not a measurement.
{"formula": "Y2Fe2Al2C", "space_group": "C2/m", "property": "phonon-limited electrical resistivity", "method": {"name": "An attempt at harmonic phonons and their coupling to the electrons by linear response in r²SCAN, without spin–orbit coupling, and then at the Boltzmann equation, whose result our own script scales to the converged plasma energy", "program": "dft", "known_error": "In our tests it gave 0.35 to 1.6 times the measured resistivities of 37 compounds, and typically 0.85 times."}, "notes": ["The DFT code relaxed the crystal again in r²SCAN, where its volume is 3.1% smaller, its cell's proportions change by 27% and its atoms move by up to 0.31 Å. Linear response gave its harmonic phonons and their coupling to the electrons, on a mesh that stands for a supercell 12 Å wide. The electrons' smearing of 0.4 eV, with which the phonons were calculated, can hide a weak charge-density wave. For the sums over the Fermi surface, the phonons and their coupling were interpolated onto a much denser mesh.", "The remaining notes are on the crystal's structure and ground state.", "r²SCAN puts the magnetic metals Cr, Fe and Co too low in energy beside many of their compounds, so one that has been made can seem unstable, most of all where that element is among its competing phases.", "r²SCAN can give a metal moments that are too large, or that the real one lacks, and can choose the wrong order."], "caution": "The crystal's structure or ground state is in some doubt; see the notes after the results.", "structure": {"cell": {"a": 12.335, "b": 3.615, "c": 7.455, "beta": 133.16}, "sites": [["Y", "4i", 0.4347, 0, 0.1428], ["Fe", "4i", 0.1908, 0, 0.3192], ["Al", "4i", 0.1421, 0, 0.6072], ["C", "2a", 0, 0, 0]], "relaxed_in": "r²SCAN", "starting_structure": "a calculated one, made by putting other elements into a structure from the Materials Project or the Crystallography Open Database and relaxing it with the learned potential PET-OMat"}, "values": {"resistivity_300K_microohm_cm": null}, "ground_state": {"method": "r²SCAN", "program": "dft", "energy_above_hull_meV_per_atom": 73, "magnetic_order": "antiferromagnetic"}, "notes_on_the_results": {"notes": ["No value is given. The ground state has moments, which a run in PBEsol didn't keep, and this calculation is of the crystal without them.", "r²SCAN relaxes it to a rather different crystal. The run's numbers follow all the same. They may be far off.", "By the Boltzmann equation, phonons give a perfect crystal 38.6 μΩ cm at 300 K, as the inverse of its mean conductivity. Its principal values are 22.3 along b, 44.2 at 53° to a and 96.7 at 14° to c.", "Carriers, in r²SCAN: a plasma energy of 2.98 eV, 0.44 states per eV per atom at the Fermi level, and a root mean square speed of 0.36 × 10⁶ m/s. The plasma energy is a root mean square over directions. Its principal values are 1.84 at 15° to c, 2.69 at 54° to a and 4.00 along b.", "Scattering: λ = 0.30, and λ_tr = 0.32 with each collision counted by how much it turns the current. Half of λ_tr comes from phonons under 18.1 meV. The lifetime, by Drude's formula, is 14.3 fs.", "In μΩ cm, the resistivity is 1207 λ_tr over the square of the plasma energy in eV, times 0.91 for how fully 300 K excites the phonons, and times 0.99 for the rest: the current favours the states that scatter least, and the bands change within kT of the Fermi level. With only the temperature and the phonons' excitation changed, as in Ziman's formula, it rises by 0.393% per K at 300 K, and falls to 5.02 μΩ cm at 77 K, where that formula errs high. Half of the resistivity at 77 K comes from phonons under 15.4 meV.", "The mean free path, weighted by the current, is 5.49 nm. A square wire 8 nm wide along b, the best of three directions at right angles, would have 31.4 μΩ cm, if its walls scatter every electron diffusely. Wires in other directions may differ: in our two tests on cubic metals, they gave up to 7% more in NiAl, and about twice as much in ReO₃.", "By Drude's formula, the resistivity is scaled from the plasma energy on the Fermi surface's mesh to the converged one. The mean free path isn't scaled, and its change with the mesh isn't given. With an eighth of the points on the mesh for the Fermi surface, the resistivity comes out within 1%, and the wire's differs by under 1%. The full mesh's density of states is within 3% of the converged one. The phonons' own mesh wasn't refined. At q = (0, 0, 0.5), q = (0.5, 0.5, 0) and q = (1, 0, −0.5) in the reciprocal axes of the cell that is given, where a distortion would double the primitive cell, the phonons are merely interpolated, so an instability there could be missed.", "The remaining notes are on the crystal's structure and ground state.", "The crystal's relaxation moved far from the starting structure."]}, "run_times": {"this_property": ["r²SCAN single point, 2 runs (7 atoms): 7 s (81 k-points) and 25 s (720 k-points) on 4 vCPUs (Intel Xeon).", "r²SCAN relaxation, 2 runs (7 atoms): 7 s (360 k-points, 2 steps) and 17 s (300 k-points, 9 steps) on 16 vCPUs (Intel Xeon).", "r²SCAN DFPT electron–phonon coupling with its ground state, Boltzmann resistivity and Eliashberg equations (7 atoms, 432 k-points, 16-point q-mesh, 8,192-point fine k- and q-mesh): 3.7 h on 60 vCPUs (Intel Xeon).", "Together these used 224 vCPU-hours."]}}